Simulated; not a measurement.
{"formula": "Ca2LaZn9", "space_group": "R-3m", "property": "optical response and colour of a metal", "method": {"name": "r²SCAN", "program": "dft", "known_error": "In our tests on 21 metals, its reflectance near 633 nm missed the measured one by 4 percentage points in the median, but by 19 to 28 in copper, TiN and AuAl₂, and in an earlier test by 38 in VN."}, "notes": ["The spectrum is that of independent particles, without local fields or spin–orbit coupling. The free electrons' damping isn't calculated, but taken as 0.1 eV. The transitions between bands are smeared by 0.1 eV, and their lifetimes, which would smooth peaks and dips, are left out.", "A reflectance is a flat surface's at normal incidence, and the colour is that of its mirror reflection in daylight. They and ε are means over polarisations. The film is free-standing and has that mean ε, and the sunlight is AM1.5G. The sphere is far smaller than the wavelength, and a value for a range is a mean over photon energy.", "r²SCAN misplaces the f levels of La, so the transitions from or to them are unreliable.", "The lowest plasmon is taken as the first energy at which ε₁ rises through zero with an ε₂ under 2, or under 5 if that zero is sharp. The strongest peak of energy loss can lie far higher. Over 8 eV ε₁ often grazes zero, so the plasmon can be many eV wide, and another zero could have counted. Its energy hasn't been tested against measurement."], "structure": {"cell": {"a": 5.484, "c": 25.789}, "sites": [["Ca", "6c", 0, 0, 0.1437], ["La", "3a", 0, 0, 0], ["Zn", "3b", 0, 0, 0.5], ["Zn", "6c", 0, 0, 0.335], ["Zn", "18h", 0.164, 0.836, 0.2513]], "relaxed_in": "r²SCAN", "starting_structure": "a calculated one from the Alexandria database"}, "values": {"unscreened_plasma_energy_of_free_electrons_eV": 4.2, "least_unscreened_plasma_energy_over_polarisations_eV": 3.67, "polarisation_of_plasmon_and_onset": "across c", "lowest_plasmon_eV": 11.76, "interband_onset_eV": null, "reflectance_percent": {"450 nm": 63, "550 nm": 73, "633 nm": 74, "650 nm": 74}, "permittivity_at_633_nm": {"ε1": -18, "ε2": 20}, "interband_ε2": {"0.5 eV": 90, "0.75 eV": 53, "1 eV": 58, "1.25 eV": 39, "1.5 eV": 33, "2 eV": 18, "3 eV": 7.3, "5 eV": 7.2}, "plasmonic_quality_−ε1/ε2_at_633_nm": 0.93, "colour_CIELAB": {"L*": 88, "a*": -1, "b*": 8, "C*": 8}, "sunlight_absorbed_by_an_opaque_piece_percent": 29, "daylight_through_a_10_nm_film_percent": 26, "width_of_hyperbolic_range_eV": 0.0, "absorption_of_a_small_sphere_in_water_um2_per_um3": {"400 to 700 nm": 21, "700 to 1350 nm": 3.4}, "mean_interband_ε2_from_800_to_2500_nm": 51}, "ground_state": {"method": "r²SCAN", "program": "dft", "energy_above_hull_meV_per_atom": 18, "magnetic_order": "none"}, "notes_on_the_results": {"notes": ["The free electrons' plasma energy is 4.20 eV (4.4 across c and 3.7 along c). The plasmon is given for light polarised across c, where the crystal conducts best. With the transitions between bands, the lowest plasmon lies at 11.76 eV, where that polarisation's ε₁ rises through zero and ε₂, with the free electrons' part, is 0.62.", "For light polarised across c, the ε₂ of the transitions between bands is already over 1 at 0.3 eV, the lowest energy that is looked at, so no onset is given. A clear window, in which it stays under 1 just above the plasmon, is looked for only where the plasmon lies under 5 eV.", "At 633 nm, depending on the polarisation, it reflects 73% across c and 76% along c, a contrast of 3 points.", "The absorption of a small sphere of it in water has no strong, clear peak between 0.5 and 5 eV, but rises to 74 μm² per μm³ by 5 eV. The sphere's plasmon needs ε₁ near −3.5 and a small ε₂.", "From 0.77 eV to 0.89 eV, ε₁ is negative for one polarisation and positive for another. But to count as hyperbolic it has to be larger in size than ε₂ in both, and no such range is 0.05 eV wide. Within that stretch it comes nearest at 0.84 eV, where ε is −23 + 45i across c and 4.2 + 81i along c."]}, "run_times": {"this_property": ["r²SCAN single point with independent-particle optics (12 atoms, 256 k-points, 161 bands, k·p interpolation between the k-points): 93 s on 4 vCPUs (AMD EPYC)."]}}